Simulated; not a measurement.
{"formula": "Bi2Te3", "space_group": "P-3m1", "property": "effective masses", "method": {"name": "r²SCAN+rVV10 without spin–orbit coupling or phonons, as the bare bands' conductivity masses, averaged over each edge's carriers at 300 K", "program": "The DFT code and BoltzTraP2 26.3.1", "known_error": "In our tests on two lead chalcogenides, of whose gaps spin–orbit coupling takes much, masses without it were about four times the measured ones or more."}, "notes": ["A carrier's mass is the harmonic mean over directions.", "The distance to the next band is the least at one k-point, among the states within 0.1 eV of the edge.", "Coordinates of k are in the reciprocal axes of the conventional cell.", "The remaining notes are on the crystal's structure and ground state.", "The ground state's two gaps alone don't show whether spin–orbit coupling has inverted the bands.", "Without spin–orbit coupling, the gap in r²SCAN+rVV10 of a compound of Pb, Bi or Po can be far wider than the real one, as it is in PbTe and Bi₂Te₃.", "With spin–orbit coupling a gap in r²SCAN+rVV10 is usually too narrow, unless the bands are inverted, so it needn't be nearer the real one than the gap without."], "caution": "Some of these results are doubtful; see the notes after them.", "values": {"electron_mass_mₑ": 0.17, "electron_masses_by_direction_mₑ": {"in the ab plane": 0.13, "along c": 0.75}, "electron_density_of_states_mass_mₑ": 0.22, "effective_density_of_conduction_states_at_300_K_per_cm3": 2.7e+18, "conduction_bottom_at": "Γ", "distance_to_the_next_conduction_band_eV": 0.33, "hole_mass_mₑ": 0.4, "hole_masses_by_direction_mₑ": {"in the ab plane": 0.34, "along c": 0.6}, "hole_density_of_states_mass_mₑ": 0.44, "effective_density_of_valence_states_at_300_K_per_cm3": 7.4e+18, "valence_top_at": "Γ", "distance_to_the_next_valence_band_eV": 0.3}, "measured": ["Measured on Bi2Te3 (tetradymite, R-3m): electron mass 0.58 m_e (density-of-states).", "Measured on Bi2Te3 (rhombohedral tetradymite, R-3m): electron mass 0.06 m_e (in the basal plane, quantum oscillations).", "Measured on Bi2Te3 (R-3m): hole mass 0.2 m_e (300 K).", "Measured on Bi2Te3 (R-3m): hole mass 0.09 m_e (in the basal plane, cyclotron mass, B parallel to c).", "Measured on Bi2Te3 (R-3m): hole mass 0.21 m_e (300 K)."], "structure": {"cell": {"a": 4.376, "c": 10.745}, "sites": [["Bi", "2d", "1/3", "2/3", 0.1907], ["Te", "1a", 0, 0, 0], ["Te", "2d", "1/3", "2/3", 0.6492]], "relaxed_in": "r²SCAN+rVV10", "starting_structure": "a calculated one from the Alexandria database"}, "ground_state": {"method": "r²SCAN+rVV10", "program": "dft", "energy_above_hull_meV_per_atom": 0, "magnetic_order": "none"}, "notes_on_the_results": {"notes": ["Spin–orbit coupling, which is left out, takes much of HSE06's gap, so the real masses may be far from these, and even several times lighter.", "Spin–orbit coupling may invert these bands, which would make these masses false.", "With spin–orbit coupling the valence top is at a point near k = (0, 0.08, 0.4), so the holes' masses may differ from these.", "The remaining notes are on the crystal's structure and ground state.", "The crystal's relaxation began in space group C2/m with 5 atoms in the primitive cell, and ended within 0.03 Å of the higher symmetry of space group P-3m1."]}, "run_times": {"this_property": ["r²SCAN+rVV10 single point with band energies (5 atoms, 120 k-points, bands at 85 k-points): 13 s on 4 vCPUs (AMD EPYC).", "r²SCAN+rVV10 single point with band energies, 4 runs (5 atoms, 120 k-points): from 5 s (bands at 291 k-points) to 11 s (bands at 320 k-points) on 16 vCPUs (AMD EPYC), summing to 36 s.", "BoltzTraP2, band interpolation and Boltzmann transport (5 atoms, 5 bands, 611 irreducible k-points): 6 s on 4 vCPUs (AMD EPYC).", "Together these used 11 vCPU-minutes."]}}